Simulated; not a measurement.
{"formula": "AgGaTe0.75S1.25", "space_group": "I-42d", "property": "random alloy", "of": {"alloy": "AgGa(Te1-xSx)2", "x": 0.625}, "method": {"name": "r²SCAN+rVV10 on a special quasirandom cell of 80 atoms, at 0 K and without the entropy of mixing; the gap is HSE06's without spin–orbit coupling, self-consistent on one k-point, plus what a dense mesh adds in the end members, and with degenerate band edges averaged", "program": "The DFT code, and icet 4.0 for the arrangement", "known_error": "In our tests on 14 alloys of tetrahedral semiconductors, the gap (with spin–orbit coupling, where that was calculated) was on average 0.2 eV narrower than the measured one (mostly at low temperature)."}, "notes": ["The distances are means over each shared site's 4 nearest atoms.", "The formation energy is relative to fcc Ag, α-Ga, trigonal Te and orthorhombic S₈."], "caution": "Some of these results are doubtful; see the notes after them.", "structure": {"cell": {"a": 5.954, "c": 10.909}, "sites": [["Ag", "4a", 0, 0, 0], ["Ga", "4b", 0, 0, 0.5], [{"Te": 0.375, "S": 0.625}, "8d", 0.28, 0.25, 0.125]], "relaxed_in": "r²SCAN+rVV10", "starting_structure": "one between the relaxed AgGaTe2 and AgGaS2, both begun in the structure of AgGaTe2, which is a measured one from the Crystallography Open Database"}, "values": {"band_gap_eV": 1.45, "band_gap_with_spin_orbit_eV": 1.4, "gap_type": null, "bowing_at_this_x_eV": null, "end_members_gaps_in_this_structure_eV": {"AgGaTe2": 1.25, "AgGaS2": 2.29}, "mixing_energy_meV_per_atom": 34.6, "interaction_parameter_eV_per_shared_site": 0.295, "formation_energy_eV_per_atom": -0.467, "density_g_per_cm3": 5.38, "volume_Å3_per_atom": 24.17, "volume_above_vegards_law_percent": -0.6, "mean_nearest_neighbour_distances_Å": {"Ag–Te": 2.77, "Ag–S": 2.57, "Ga–Te": 2.59, "Ga–S": 2.31}}, "ground_state": {"method": "r²SCAN+rVV10", "program": "dft", "energy_above_hull_meV_per_atom": 35}, "notes_on_the_results": {"notes": ["The valence top has only 37% of its weight at Γ, unlike an end member's, so the gap counts as neither direct nor indirect. It may be narrower in a larger cell.", "The gap with spin–orbit coupling is HSE06's, less the 0.05 eV that the coupling takes from r²SCAN+rVV10's gap in this cell.", "The bowing has no value, since a band edge is unlike the end members'. Taken as they stand, the gaps would give 1.91 eV.", "The structure is the supercell's average, in AgGaTe2's symmetry, and the atoms lie up to 0.58 Å from its sites. A learned potential took the relaxation's first steps, and DFT finished it."]}, "run_times": {"this_property": ["r²SCAN+rVV10 single point, 4 runs (8 atoms): from 4 s (75 k-points) to 15 s (147 k-points) on 4 vCPUs, summing to 41 s.", "r²SCAN+rVV10 relaxation (8 atoms, 75 k-points, 5 steps): 9 s on 4 vCPUs (AMD EPYC 9R45).", "r²SCAN+rVV10 single point with band energies, 2 runs (8 atoms, 5×5×5 k-mesh): 12 s (bands at 3 k-points) and 23 s (bands at 61 k-points) on 4 vCPUs (Intel Xeon).", "r²SCAN+rVV10+SOC single point with band energies (8 atoms, 75 k-points, bands at 9 k-points): 20 s on 4 vCPUs (AMD EPYC 9R45).", "r²SCAN+rVV10+SOC single point with band energies (8 atoms, 75 k-points, with a search for the band edges over many further k-points): 14 s on 16 vCPUs (Intel Xeon).", "The learned potential PET-MAD, first guess at the structure, which DFT may not use (8 atoms): 11 s on 4 vCPUs (AMD EPYC).", "r²SCAN+rVV10 single point, 4 runs (8 atoms): from 9 s (75 k-points, spin-polarised) to 18 s (80 k-points) on 4 vCPUs (AMD EPYC), summing to 48 s.", "r²SCAN+rVV10 relaxation (8 atoms, 75 k-points, 5 steps): 13 s on 4 vCPUs (AMD EPYC).", "r²SCAN+rVV10 relaxation (80 atoms, 2×2×2 k-mesh, 6 steps): 1.9 min on 16 vCPUs (AMD EPYC).", "r²SCAN+rVV10 single point with band energies, 4 runs (8 atoms): from 6 s (75 k-points, bands at 3 k-points) to 10 s (10 k-points, bands at 3 k-points) on 4 vCPUs (AMD EPYC), summing to 33 s.", "r²SCAN+rVV10 single point with band energies (80 atoms, 1 k-point, bands at 1 k-point): 17 s on 16 vCPUs (AMD EPYC).", "The learned potential PET-MAD, relaxations of the shaken end members, with the choice of their supercell (80 atoms): 48 s on 4 vCPUs (AMD EPYC).", "HSE06 single point with band energies, 4 runs (8 atoms, bands at 3 k-points): from 12 s (10 k-points) to 44 s (75 k-points) on 16 vCPUs (AMD EPYC), summing to 99 s.", "icet and the learned potential PET-MAD, search for a special quasirandom structure, and its relaxation to start DFT from (80 atoms): 57 s on 4 vCPUs (AMD EPYC).", "r²SCAN+rVV10+SOC single point with band energies, 2 runs (8 atoms, 10 k-points, bands at 3 k-points): 12 to 22 s each on 4 vCPUs (AMD EPYC).", "r²SCAN+rVV10+SOC single point with band energies (80 atoms, 1 k-point, bands at 1 k-point): 67 s on 16 vCPUs (AMD EPYC).", "HSE06 single point with unfolded bands (80 atoms, 1 k-point, bands at 1 k-point): 15 min on 16 vCPUs (AMD EPYC).", "Together these used 5.7 vCPU-hours.", "Of these, the runs added for a random alloy's supercell (methods run: r²SCAN+rVV10, a learned potential, HSE06, r²SCAN+rVV10+SOC) used 5.6 vCPU-hours.", "A calculation may also rest on runs that weren't added for it.", "Its runs, timed or not, include those on its pure end members."]}}